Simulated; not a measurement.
{"formula": "Nb2W3Mo4", "space_group": "P-3m1", "property": "relaxed structure and formation energy", "method": {"name": "r²SCAN", "program": "dft", "known_error": "On alloys and other crystals with few anions or none in our tests, it missed measured formation enthalpies by 0.05 eV per atom and volumes by 1.5% on average. Its competing phases and elements may have used any of our builds. Put on one zero, their energies agreed within 0.13 meV per atom in nine of ten, but about one magnetic run in fifty ended in another state."}, "notes": ["A learned potential took the relaxation's first steps, and DFT finished it. No distortion of lower symmetry was looked for, except any that an order of spins or orbitals brings, so the crystal may be unstable against one.", "The values with spin–orbit coupling rest on a further run, with no atom moved. All the others leave it out.", "The hull is built from a list of measured and predicted phases of these elements, in the same method. Most of those were relaxed by a learned potential and then loosely by DFT, which in a few left the potential's cell as it was.", "In our tests the cohesive energies of 22 transition metals missed by 0.4 eV per atom on average, and a compound carries its elements' errors in proportion.", "The states at the Fermi level are averaged over about 0.1 eV.", "A label such as W1 counts that element's sites, in the structure's order.", "The formation energy is relative to bcc Nb, bcc W and bcc Mo.", "Our list of phases has no other structure of this formula, so none was compared."], "values": {"formation_energy_eV_per_atom": -0.096, "energy_above_hull_meV_per_atom": 0, "cohesive_energy_eV_per_atom": 6.68, "band_gap_eV": 0.0, "states_at_fermi_level_per_eV_per_atom": 0.43, "unenhanced_sommerfeld_coefficient_mJ_per_K2_per_mol_of_atoms": 1.02, "density_g_per_cm3": 12.8, "volume_Å3_per_atom": 16.16, "magnetic_order": "none", "formation_energy_with_spin_orbit_eV_per_atom": -0.089, "band_gap_with_spin_orbit_eV": 0.0, "states_at_fermi_level_with_spin_orbit_per_eV_per_atom": 0.43, "dimensions_of_bonding": 3, "is_polar": false, "nearest_neighbours_Å": {"Mo–Mo": 2.71, "W–Mo": 2.74, "Nb–Mo": 2.75}, "neighbours": {"Nb": "7 Mo (3 at 2.75 and 4 at 2.77 Å) and 7 W (1 at 2.81, 3 at 3.17 and 3 at 3.18 Å)", "W1": "8 Mo (6 at 2.76 and 2 at 2.80 Å) and 6 Nb at 3.18 Å", "W2": "7 Mo (4 at 2.74 and 3 at 3.19 Å), 3 W at 2.77 Å and 4 Nb (1 at 2.81 and 3 at 3.17 Å)", "Mo1": "4 Mo (1 at 2.71 and 3 at 3.20 Å), 7 W (3 at 2.74, 1 at 2.80 and 3 at 3.19 Å) and 3 Nb at 2.77 Å", "Mo2": "4 W (1 at 2.74 and 3 at 2.76 Å), 4 Nb (3 at 2.75 and 1 at 2.77 Å) and 6 Mo (3 at 3.19 and 3 at 3.20 Å)"}, "lowest_mixture_of_other_formulas": [{"formula": "NbWMo2", "space_group": "Fm-3m", "share_of_atoms": 0.889, "formation_energy_eV_per_atom": -0.107, "structure_is_from": "OQMD"}, {"formula": "W", "share_of_atoms": 0.111}], "energy_above_that_mixture_meV_per_atom": -1}, "structure": {"cell": {"a": 4.495, "c": 8.309}, "sites": [["Nb", "2d", "1/3", "2/3", 0.2211], ["W", "1a", 0, 0, 0], ["W", "2d", "1/3", "2/3", 0.559], ["Mo", "2c", 0, 0, 0.3368], ["Mo", "2d", "1/3", "2/3", 0.8881]], "relaxed_in": "r²SCAN", "before_relaxation": {"source": "a calculated one from the Alexandria database", "space_group": "P-3m1", "cell": {"a": 4.519, "c": 8.328}, "sites": [["Nb", "2d", "1/3", "2/3", 0.2214], ["W", "1a", 0, 0, 0], ["W", "2d", "1/3", "2/3", 0.5582], ["Mo", "2c", 0, 0, 0.3363], ["Mo", "2d", "1/3", "2/3", 0.8884]]}}, "notes_on_the_results": {"notes": ["The relaxed crystal is itself among the listed phases, one from Alexandria.", "No lower state came from starting with parallel spins."]}, "run_times": {"relaxation_and_ground_state": ["The learned potential PET-MAD, first guess at the structure, which DFT may not use (9 atoms): 17 s on 4 vCPUs (AMD EPYC).", "r²SCAN single point, 5 runs (9 atoms): from 6 s (243 k-points, light settings) to 15 s (726 k-points) on 4 vCPUs, summing to 47 s.", "r²SCAN relaxation, 2 runs (9 atoms, 5 steps): 15 s (320 k-points) and 20 s (726 k-points) on 4 vCPUs.", "r²SCAN single point with band energies (9 atoms, 375 k-points, bands at 208 k-points): 23 s on 4 vCPUs (Intel Xeon 6975P-C).", "r²SCAN single point with density of states (9 atoms, 196 k-points, 1,568-point k-mesh for the density of states): 20 s on 4 vCPUs (Intel Xeon 6975P-C).", "r²SCAN+SOC single point with density of states (9 atoms, 196 k-points, 1,568-point k-mesh for the density of states): 18 s on 16 vCPUs (AMD EPYC).", "Together these used 14 vCPU-minutes."]}}